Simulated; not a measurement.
{"title": "On CoF₂(110), one Co atom takes 2 hfac in exchange for the surface's halide", "sort": "ligand exchange", "process": "A model of a step in thermal atomic layer etching. Materials and reagents are varied systematically, so this pair needn't be a known or workable etch.", "surface": "CoF₂(110). The reacting atom is one of the top Co atoms, chosen for its low coordination. It starts with 5 F as neighbours, of which no F is terminal.", "notation": "Each energy is that of its equation's right side less the left, so it's negative where energy is released. What isn't in square brackets is a gas. hfac is hexafluoroacetylacetonate.", "series": [{"series": "On fluorides and fluorinated surfaces, a metal atom takes 2 hfac in exchange for the surface's halide", "what_changes": "the surface", "here": "CoF₂(110)"}, {"series": "On the (110) face of a rutile difluoride, a metal atom takes 2 hfac in exchange for the surface's halide", "what_changes": "the compound", "here": "CoF₂"}, {"series": "On CoF₂(110), one Co atom takes 2 of an anionic ligand in exchange for the surface's halide", "what_changes": "the ligand", "here": "hfac"}, {"series": "On CoF₂(110), one Co atom takes one hfac after another", "what_changes": "their number", "here": 2}, {"series": "On fluorides and fluorinated surfaces, a metal atom takes as many hfac as its valence", "what_changes": "the surface", "here": "CoF₂(110)"}], "method": {"slab": "The slab was cut from the crystal, at r²SCAN+rVV10's lattice, as a stoichiometric and nonpolar one whose ending the learned potential PET-MAD chose. Both its sides were relaxed in r²SCAN+rVV10 before its lowest atoms were held. Its ions start in high spin, in an antiferromagnetic order. The searches for lower electronic states keep that order, and no Hubbard U is used. For this record DFT relaxed all but the 30 held atoms of the slab's 108 (Co₃₆F₇₂), in a periodic cell of 11.58 by 11.58 Å at 111° (1.25 nm²) that is 27.5 Å high.", "dft": "Plane-wave PAW DFT in our DFT code, with a cutoff of 570 eV (around which the plane waves fade out), the Γ point alone, Gaussian smearing of 0.02 eV and a dipole correction. Each gas is one molecule in a box, at the same cutoff. Structures were converged on r²SCAN+rVV10's own forces, to 0.03 eV/Å unless a doubt says otherwise, by our optimiser, in which a learned potential only chooses the next point. Each energy is then a single point with a search for lower electronic states, magnetic ones included. The values in HSE06-D3(BJ), rev-vdW-DF2 and RPBE are such single points on r²SCAN+rVV10's structures, and not those methods' own minima or saddles. RPBE has no dispersion term, so can put a state that dispersion binds, as it does a large adsorbed molecule, far too high.", "search": "Each changed surface was searched with the potential PET-MAD-S 1.6, learned from r²SCAN without spin, with D3(BJ) added, in 144 to 528 relaxations from random starts, short hot dynamics, ligands placed anew and hops of anions. That potential was shown Mg in place of Co, and Zn for the reacting atom. The lowest forms were then annealed and ranked again by a second learned potential, for further starts. Only forms in which every ligand is whole and bonded to the reacting atom, and no other metal atom has moved by over 1.6 Å, were counted. Those counts include a deeper search, from new starts and with more moves of anions, for the surface with 2 hfac on its Co atom and 2 F fewer and the surface without its Co atom and 2 F. The vacancy was also searched without the limit on moves. Molecules' shapes and spins were searched with the learned potential OrbMol-v2. DFT relaxed the lowest one or few of each, and its own lowest is given. A lower form may exist.", "crystal": "The bulk crystal is CoF₂ in the space group P4_2/mnm, relaxed in r²SCAN+rVV10, with a 5×5×7 mesh of k-points. It starts as an antiferromagnet, and its largest moment in μB ends at 2.8 in HSE06-D3(BJ), 2.6 in RPBE, 2.6 in rev-vdW-DF2 and 2.7 in r²SCAN+rVV10."}, "known_errors": ["This sort missed our check against the temperatures at which chlorosilanes and TiCl₄ begin to etch fluoride powders, which tests only an order. Over 17 cases, the energy of an atom's whole removal from one flat face in r²SCAN+rVV10 put 28 of 38 like pairs (74%) in the measured order, where the mark was 75% and chance gives 50%. Those cases rest on seven slabs, and no other ligand or sort of surface was tested.", "A search with twice the effort and another seed led DFT to a form of one of the changed surfaces over 0.1 eV lower in 11 of 46 repeated cases (by up to 1.33 eV). Those repeats were made without any deeper search. On halides, slabs with 1.5 to 2.1 times the atoms changed 12 cases' energies by 0.076 eV on average (2.1% of their mean size), and by at most 0.22. VASP, on the same structures and where it found the same total moments, changed 26 cases' energies by 0.035 eV on average (1.3% of their mean size), and by at most 0.18. A finer k-mesh changed 24 cases' energies by 0.007 eV on average (0.2% of their mean size), and by at most 0.08.", "With two or more ligands on the atom, one search alone can miss a far lower form. ", "Molecules and crystals passed our check of the changes between like cases, against measured or tabulated enthalpies, which include the vibrations that these energies lack. r²SCAN+rVV10's mean errors, with their shares of the enthalpies' mean size, were 0.17 eV (5%) for 19 sublimations of halides, 0.10 eV (9%) for 13 gaseous dimers and adducts, 0.31 eV (33%) for 9 gas reactions that each exchange two to four F for Cl (half of it from InF₃ alone) and 0.33 eV (35%) for 4 reactions that form gaseous acetylacetonates. In the first two groups its values mostly lie above the enthalpies. On r²SCAN+rVV10's structures the four shares were 4, 8, 50 and 52% in HSE06-D3(BJ); 11, 10, 39 and 46% in rev-vdW-DF2; 43, 42, 41 and 53% in RPBE; 4, 5, 35 and 24% in ωB97M-V.", "Energies are electronic ones, extrapolated to no smearing, with no zero-point, thermal or entropy terms and no spin–orbit coupling. They hold for this slab and coverage, and the slab's size wasn't varied for this case.", "These are differences between minima. No barrier was calculated, nor any decomposition of the ligands, and each gas is the one written molecule, though some would condense or form larger ones."], "values": [{"quantity": "energy to take up the last ligand from its acid", "definition": "[the surface with 1 hfac on its Co atom and 1 F fewer] + Hhfac → [the surface with 2 hfac on its Co atom and 2 F fewer] + HF", "eV": {"r²SCAN+rVV10": 0.17, "HSE06-D3(BJ)": 0.49, "rev-vdW-DF2": 0.19, "RPBE": 1.5}, "agreement": "The 3 methods with dispersion agree on the sign, and span 0.32 eV, or 188% of r²SCAN+rVV10's value. RPBE, without dispersion, has the same sign as r²SCAN+rVV10."}, {"quantity": "energy for the atom to leave with its ligands", "definition": "[the surface with 2 hfac on its Co atom and 2 F fewer] → [the surface without its Co atom and 2 F] + Co(hfac)₂", "eV": {"r²SCAN+rVV10": 3.32, "HSE06-D3(BJ)": 2.4, "rev-vdW-DF2": 2.15, "RPBE": -1.46}, "agreement": "The 3 methods with dispersion agree on the sign, and span 1.17 eV, or 35% of r²SCAN+rVV10's value. RPBE, without dispersion, has the opposite sign to r²SCAN+rVV10."}, {"quantity": "energy for the atom to leave as its plain halide", "definition": "[the starting surface] → [the surface without its Co atom and 2 F] + CoF₂", "eV": {"r²SCAN+rVV10": 4.46, "HSE06-D3(BJ)": 4.17, "rev-vdW-DF2": 3.26, "RPBE": 1.94}, "agreement": "The 3 methods with dispersion agree on the sign, and span 1.20 eV, or 27% of r²SCAN+rVV10's value. RPBE, without dispersion, has the same sign as r²SCAN+rVV10."}, {"quantity": "energy of the whole removal from this site", "definition": "[the starting surface] + 2 Hhfac → [the surface without its Co atom and 2 F] + Co(hfac)₂ + 2 HF", "eV": {"r²SCAN+rVV10": 2.58, "HSE06-D3(BJ)": 2.39, "rev-vdW-DF2": 1.68, "RPBE": 0.67}, "agreement": "The 3 methods with dispersion agree on the sign, and span 0.90 eV, or 35% of r²SCAN+rVV10's value. RPBE, without dispersion, has the same sign as r²SCAN+rVV10."}, {"quantity": "energy of the vacancy's healing", "definition": "[the surface without its Co atom and 2 F] → [the surface without its Co atom and 2 F, with its other metal atoms free to change sites]", "eV": {"HSE06-D3(BJ)": -0.55, "rev-vdW-DF2": -0.46, "RPBE": -0.29}}, {"quantity": "energy of the whole removal from the bulk crystal", "definition": "[one Co atom's share of the bulk crystal] + 2 Hhfac → Co(hfac)₂ + 2 HF", "eV": {"r²SCAN+rVV10": 1.34, "HSE06-D3(BJ)": 1.24, "rev-vdW-DF2": 0.81, "RPBE": 0.23}, "agreement": "The 3 methods with dispersion agree on the sign, and span 0.53 eV, or 40% of r²SCAN+rVV10's value. RPBE, without dispersion, has the same sign as r²SCAN+rVV10."}], "notes": ["With 2 hfac, a form with a ligand on a neighbouring atom may lie lower.", "For Co(hfac)₂, a form whose total moment is 2 μB smaller lies only 0.16 eV higher in r²SCAN+rVV10. The other methods didn't calculate it.", "In RPBE and rev-vdW-DF2 a slab has next to no gap where r²SCAN+rVV10 gives it one, so those values are less sure.", "The energies of leaving and removal are to the vacancy at the atom's own site. Adding the energy of healing gives them once its neighbours have moved.", "HSE06-D3(BJ)'s values are less sure, since the program warned of the starting surface, the surface with 1 hfac on its Co atom and 1 F fewer, the surface with 2 hfac on its Co atom and 2 F fewer, the surface without its Co atom and 2 F and the surface without its Co atom and 2 F, with its other metal atoms free to change sites (dispersion reference change).", "D3's coefficients for Co switch near these structures, by a step of about 0.05 eV for each such atom, so HSE06-D3(BJ)'s values, and any that build on them, are less sure.", "rev-vdW-DF2's values are less sure, since the program warned of the surface without its Co atom and 2 F, with its other metal atoms free to change sites (unconfirmed state).", "RPBE's values are less sure, since the program warned of CoF₂ (changed orbitals)."], "states": {"about": "All of these are r²SCAN+rVV10's, unless a key names another method. An atom's number is its place in the cell, and a bonded neighbour is any atom within about 1.3 times the sum of the covalent radii. Atoms' moments are Hirshfeld's. A slab's gap and edges are those of the whole thin slab at its k-points, surface states and underside included, so they aren't the material's own. Where a molecule has no bound empty level, its LUMO is a state of its box. The dipole is the whole cell's, and is positive where its positive end is on top. Numbers differ from state to state. Positions are those of the reacting atom, its ligands and their bonded neighbours, or of the atoms around a vacancy, with the vacuum along +z.", "each": [{"state": "the starting surface", "formula": "Co₃₆F₇₂", "bonded_neighbours_Å": {"Co30": "F54 1.97, F92 2.01, F64 2.01, F82 2.02, F85 2.02"}, "bonds_that_tie_it_to_the_surface_Å": {"Co30": [1.97, 2.01, 2.01, 2.02, 2.02]}, "bader_charges_e": {"Co30": 1.52}, "moments_muB": {"cell": 0.0, "Co30": 2.74, "sizes on the other Co": "2.70 to 2.74"}, "gap_eV": {"r²SCAN+rVV10": 1.0, "HSE06-D3(BJ)": 4.01}, "band_edges_from_the_vacuum_eV": {"r²SCAN+rVV10": {"highest_filled": -5.92, "lowest_empty": -4.93}, "HSE06-D3(BJ)": {"highest_filled": -7.47, "lowest_empty": -3.46}}, "dipole_e_Å": 0.0, "positions_Å": "Co30 8.13 6.21 13.73; F54 8.09 6.16 11.76; F64 7.51 8.12 13.62; F82 8.76 4.32 14.08; F85 6.14 6.12 14.08; F92 10.13 6.32 13.62"}, {"state": "the surface with 1 hfac on its Co atom and 1 F fewer", "formula": "Co₃₆C₅HO₂F₇₇", "other_starts_relaxed_by_dft_lie_higher_by_eV": [0.01, 0.05, 0.06], "bonded_neighbours_Å": {"Co30": "O108 1.95, F54 1.99, F91 2.03, F64 2.06, F84 2.07, F82 2.09"}, "bonds_that_tie_it_to_the_surface_Å": {"Co30": [1.99, 2.03, 2.06, 2.07, 2.09]}, "ligands'_bonds_to_metal_atoms_Å": ["hfac: O108–Co30 1.95, O120–Co21 2.12, O120–Co23 2.06"], "rise_from_its_starting_place_Å": 0.08, "bader_charges_e": {"Co30": 1.54, "O108": -1.19, "O120": -1.25, "sum over the ligands": -0.79}, "moments_muB": {"cell": 0.0, "Co30": 2.69, "sizes on the other Co": "2.68 to 2.74"}, "gap_eV": {"r²SCAN+rVV10": 0.87, "HSE06-D3(BJ)": 2.9}, "dipole_e_Å": 0.35}, {"state": "the surface with 2 hfac on its Co atom and 2 F fewer", "formula": "Co₃₆C₁₀H₂O₄F₈₂", "other_starts_relaxed_by_dft_lie_higher_by_eV": [0.0, 0.2], "bonded_neighbours_Å": {"Co30": "O107 1.95, F63 2.00, F90 2.03, F81 2.04, F54 2.07"}, "bonds_that_tie_it_to_the_surface_Å": {"Co30": [2.0, 2.03, 2.04, 2.07]}, "ligands'_bonds_to_metal_atoms_Å": ["hfac: O107–Co30 1.95, O119–Co36 1.90", "hfac: O121–Co23 2.15, O121–Co30 2.33, O133–Co31 1.97"], "rise_from_its_starting_place_Å": 0.21, "bader_charges_e": {"Co30": 1.51, "O107": -1.23, "O119": -1.21, "O121": -1.24, "O133": -1.17, "sum over the ligands": -1.48}, "moments_muB": {"cell": 0.0, "Co30": 2.67, "sizes on the other Co": "2.68 to 2.74"}, "gap_eV": {"r²SCAN+rVV10": 0.8, "HSE06-D3(BJ)": 2.91}, "band_edges_from_the_vacuum_eV": {"r²SCAN+rVV10": {"highest_filled": -5.61, "lowest_empty": -4.81}, "HSE06-D3(BJ)": {"highest_filled": -7.17, "lowest_empty": -4.26}}, "dipole_e_Å": 0.16, "positions_Å": "Co23 4.92 4.56 13.65; Co30 8.32 6.35 13.94; Co31 5.55 8.15 13.87; Co36 10.79 4.49 13.77; F54 8.07 6.17 11.89; F63 7.56 8.17 13.63; F81 8.70 4.35 13.82; F90 10.28 6.45 13.46; O107 8.66 6.57 15.84; C108 9.43 6.97 16.75; C109 8.89 8.14 17.59; F110 8.02 8.88 16.91; F111 9.85 8.93 18.06; F112 8.22 7.63 18.66; C113 10.64 6.43 17.19; C114 11.24 5.31 16.61; C115 12.55 4.80 17.26; F116 13.42 5.78 17.49; F117 12.28 4.20 18.43; F118 13.15 3.89 16.47; O119 10.80 4.62 15.67; H120 11.15 6.92 18.01; O121 6.11 6.06 14.64; C122 6.01 5.80 15.91; C123 6.33 4.35 16.34; F124 5.53 3.91 17.29; F125 7.59 4.18 16.71; F126 6.14 3.49 15.25; C127 5.66 6.62 16.94; C128 5.34 7.99 16.80; C129 4.88 8.77 18.05; F130 5.20 8.14 19.19; F131 3.54 8.87 18.00; F132 5.40 9.99 18.07; O133 5.34 8.66 15.76; H134 5.62 6.20 17.94"}, {"state": "Hhfac", "formula": "C₅H₂O₂F₆", "bonded_neighbours_Å": {"H1": "O14 1.01"}, "bader_charges_e": {"H1": 0.65, "O14": -1.16}}, {"state": "HF", "formula": "HF", "bonded_neighbours_Å": {"H1": "F2 0.92"}, "bader_charges_e": {"H1": 0.72, "F2": -0.72}}, {"state": "the surface without its Co atom and 2 F", "formula": "Co₃₅F₇₀", "other_starts_relaxed_by_dft_lie_higher_by_eV": [0.1, 0.16], "bonded_neighbours_Å": {"F53": "Co18 1.96, Co8 1.96", "F81": "Co35 1.87, Co21 1.99", "F84": "Co30 1.87, Co23 1.99", "Co35": "F81 1.87, F78 1.99, F97 2.00, F88 2.08, F99 2.11", "F63": "Co29 1.94, Co30 2.00", "Co27": "F98 1.92, F97 1.94, F89 2.04, F91 2.06, F90 2.09", "Co29": "F98 1.92, F63 1.94, F93 2.04, F91 2.05, F92 2.09", "Co21": "F95 1.95, F81 1.99, F94 2.00, F83 2.12, F80 2.15"}, "moments_muB": {"cell": -3.0, "sizes on the other Co": "2.69 to 2.74"}, "gap_eV": {"r²SCAN+rVV10": 0.82, "HSE06-D3(BJ)": 3.79}, "dipole_e_Å": 0.14, "positions_Å": "Co21 7.61 2.67 13.91; Co27 11.14 7.88 13.63; Co29 8.61 9.62 13.63; Co35 10.79 4.32 13.81; F53 8.21 6.33 11.79; F63 6.88 9.22 14.44; F81 8.95 4.13 14.11; F84 5.89 6.23 14.11"}, {"state": "Co(hfac)₂", "formula": "CoC₁₀H₂O₄F₁₂", "other_starts_relaxed_by_dft_lie_higher_by_eV": [0.16], "bonded_neighbours_Å": {"Co1": "O16 1.91, O2 1.91, O14 1.91, O28 1.91"}, "bader_charges_e": {"Co1": 1.43, "O2": -1.18, "O14": -1.18, "O16": -1.18, "O28": -1.18}, "moments_muB": {"molecule": 3.0, "Co1": 2.64}, "homo_lumo_gap_eV": {"r²SCAN+rVV10": 2.19, "HSE06-D3(BJ)": 4.16}, "positions_Å": "Co1 10.65 9.98 10.74; O2 10.96 10.74 9.01; C3 11.93 10.38 8.28; C4 11.98 11.13 6.95; F5 10.85 10.92 6.26; F6 13.01 10.75 6.18; F7 12.09 12.45 7.17; C8 12.90 9.42 8.56; C9 12.93 8.69 9.74; C10 14.04 7.66 9.96; F11 14.77 7.99 11.03; F12 14.87 7.56 8.91; F13 13.51 6.45 10.18; O14 12.13 8.77 10.72; H15 13.67 9.24 7.82; O16 10.58 11.21 12.20; C17 9.59 11.28 12.98; C18 9.76 12.35 14.07; F19 10.85 12.07 14.80; F20 9.93 13.55 13.52; F21 8.71 12.41 14.90; C22 8.41 10.54 12.94; C23 8.17 9.56 11.98; C24 6.85 8.78 12.01; F25 6.05 9.18 13.01; F26 6.19 8.95 10.86; F27 7.09 7.47 12.17; O28 8.93 9.19 11.03; H29 7.65 10.73 13.68"}, {"state": "CoF₂", "formula": "CoF₂", "other_starts_relaxed_by_dft_lie_higher_by_eV": [0.0], "bonded_neighbours_Å": {"Co1": "F3 1.71, F2 1.71"}, "bader_charges_e": {"Co1": 1.3, "F3": -0.65}, "moments_muB": {"molecule": 3.0, "Co1": 2.65, "F2": 0.17, "F3": 0.17}}, {"state": "the surface without its Co atom and 2 F, with its other metal atoms free to change sites", "formula": "Co₃₅F₇₀", "other_starts_relaxed_by_dft_lie_higher_by_eV": [0.59], "bonded_neighbours_Å": {"Co23": "F84 1.95, F53 1.97, F91 2.04, F63 2.04, F81 2.07", "F53": "Co23 1.97, Co18 2.04, Co8 2.05", "F84": "Co30 1.95, Co23 1.95", "F81": "Co35 2.04, Co21 2.05, Co23 2.07", "F91": "Co35 2.00, Co23 2.04, Co27 2.10", "F63": "Co29 2.02, Co30 2.04, Co23 2.04", "Co21": "F83 1.90, F96 1.95, F82 2.04, F80 2.04, F81 2.05", "Co25": "F86 1.90, F97 1.94, F88 2.03, F89 2.04, F87 2.05"}, "moments_muB": {"cell": -3.0, "sizes on the other Co": "2.69 to 2.75"}, "gap_eV": {"r²SCAN+rVV10": 0.87, "HSE06-D3(BJ)": 3.88}, "dipole_e_Å": 0.31}]}, "run_times": ["r²SCAN+rVV10 relaxation in our DFT code, with the learned potential PET-MAD choosing the steps, 14 runs (105 to 134 atoms): 1,348 to 6,950 s each on 16 vCPUs (AMD EPYC, Intel Xeon).", "r²SCAN+rVV10 single point in our DFT code, with a search for lower electronic states, 14 runs (105 to 134 atoms): 1,133 to 4,147 s each on 16 vCPUs (AMD EPYC, AMD EPYC 9755, Intel Xeon, Intel Xeon 6975P-C).", "search for low forms with the learned potential PET-MAD and D3(BJ), 8 runs (105 to 134 atoms): 1,142 to 4,409 s each on 16 vCPUs (AMD EPYC).", "rev-vdW-DF2 single point in our DFT code, with a search for lower electronic states, 5 runs (105 to 134 atoms): 337 to 1,078 s each on 16 vCPUs (AMD EPYC, Intel Xeon 6975P-C).", "RPBE single point in our DFT code, with a search for lower electronic states, 5 runs (105 to 134 atoms): 703 to 1,770 s each on 16 vCPUs (AMD EPYC 9755, Intel Xeon, Intel Xeon 6975P-C).", "HSE06-D3(BJ) single point in our DFT code, with a search for lower electronic states, 2 runs (105 to 108 atoms): 4,300 to 6,522 s each on 16 vCPUs (Intel Xeon).", "anneals by molecular dynamics, and relaxations with a learned potential, and not DFT, 4 runs (105 to 134 atoms): 57 to 117 s each on one shared H100.", "HSE06-D3(BJ) single point in our DFT code, with a search for lower electronic states, 3 runs (105 to 134 atoms): 85 to 140 s each on one H100.", "search for a molecule's low forms with the learned potential OrbMol-v2, 4 runs (2 to 29 atoms): 16 to 388 s each on 8 vCPUs (AMD EPYC).", "r²SCAN+rVV10 relaxation of a molecule in our DFT code, with the learned potential OrbMol-v2 choosing the steps, 6 runs (2 to 29 atoms): 12 to 781 s each on 16 vCPUs (AMD EPYC).", "r²SCAN+rVV10 single point of a molecule in our DFT code, with a search for lower electronic states, 3 runs (15 to 29 atoms): 29 to 328 s each on 16 vCPUs (AMD EPYC).", "rev-vdW-DF2 single point of a molecule in our DFT code, with a search for lower electronic states, 2 runs (15 to 29 atoms): 20 to 123 s each on 16 vCPUs (AMD EPYC).", "RPBE single point of a molecule in our DFT code, with a search for lower electronic states, 2 runs (15 to 29 atoms): 13 to 74 s each on 16 vCPUs (AMD EPYC).", "HSE06-D3(BJ) single point of a molecule in our DFT code, with a search for lower electronic states, 2 runs (3 to 15 atoms): 19 to 25 s each on one H200.", "ωB97M-V single point of a molecule in our DFT code, with a search for lower electronic states, 3 runs (3 to 29 atoms): 19 to 48 s each on one H200.", "r²SCAN+rVV10 single point of a molecule in our DFT code, with a search for lower electronic states, 3 runs (2 to 3 atoms): 32 to 192 s each on 8 vCPUs (AMD EPYC).", "rev-vdW-DF2 single point of a molecule in our DFT code, with a search for lower electronic states, 2 runs (2 to 3 atoms): 18 to 92 s each on 8 vCPUs (AMD EPYC).", "RPBE single point of a molecule in our DFT code, with a search for lower electronic states, 2 runs (2 to 3 atoms): 9 to 57 s each on 8 vCPUs (AMD EPYC).", "HSE06-D3(BJ) single point of a molecule in our DFT code, with a search for lower electronic states (2 atoms): 19 s on 8 vCPUs (AMD EPYC).", "ωB97M-V single point of a molecule in our DFT code, with a search for lower electronic states (2 atoms): 66 s on 8 vCPUs (AMD EPYC).", "HSE06-D3(BJ) single point of a molecule in our DFT code, with a search for lower electronic states (29 atoms): 17 s on one H100.", "r²SCAN+rVV10 single point of the bulk crystal in our DFT code, with a search for lower electronic states (6 atoms): 12 s on 16 vCPUs (AMD EPYC).", "rev-vdW-DF2 single point of the bulk crystal in our DFT code, with a search for lower electronic states (6 atoms): 8 s on 16 vCPUs (AMD EPYC).", "RPBE single point of the bulk crystal in our DFT code, with a search for lower electronic states (6 atoms): 7 s on 16 vCPUs (AMD EPYC).", "HSE06-D3(BJ) single point of the bulk crystal in our DFT code, with a search for lower electronic states (6 atoms): 18 s on one H200."]}